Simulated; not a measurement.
{"formula": "Nb3Se5Cl7", "space_group": "P2_1/m", "property": "surface energy and band edges", "of": {"face": "(0 0 1)", "termination": "Se, with Nb at 2.21 Å, 2 Cl at 2.37 Å, 2 Cl at 2.84 Å and Cl at 4.53 Å beneath it as cut"}, "method": {"name": "r²SCAN+rVV10 on a slab, with HSE06 for the band edges that are marked so", "program": "dft", "known_error": "In our tests on ten faces, ionisation energies were on average 0.4 eV off in HSE06 and 0.8 in r²SCAN, and up to 1.1 and 1.7 too low (MgO), and seven faces' affinities 0.3 and 0.4 eV off on average, and up to 0.9 and 1.2; the surface energy is untested."}, "notes": ["Layers, chains or molecules can stay where they began, with forces under the limit, so the outer atoms' moves are unsure.", "The cut isn't flat, but goes round some atoms.", "The cut breaks no bond between nearest neighbours.", "The slab is bare and stoichiometric. A learned potential (PET-OMat) chose its cut, and r²SCAN+rVV10 relaxed it from the crystal's own positions, with its middle held. A reconstruction may have been missed.", "The remaining notes are on the crystal's structure and ground state.", "The gap in r²SCAN+rVV10 is typically 20 to 30% too narrow, by our tests."], "structure": {"cell": {"a": 7.62, "b": 12.661, "c": 8.093, "beta": 106.88}, "sites": [["Nb", "2e", 0.0958, 0.25, 0.018], ["Nb", "4f", 0.4769, 0.1096, 0.4405], ["Se", "2e", 0.0719, 0.25, 0.7322], ["Se", "4f", 0.2112, 0.5298, 0.3728], ["Se", "4f", 0.3131, 0.026, 0.6548], ["Cl", "2e", 0.2103, 0.25, 0.3713], ["Cl", "2e", 0.5547, 0.25, 0.6833], ["Cl", "2e", 0.6754, 0.25, 0.3525], ["Cl", "4f", 0.1078, 0.6171, 0.9613], ["Cl", "4f", 0.3526, 0.1169, 0.0984]], "relaxed_in": "r²SCAN+rVV10", "starting_structure": "a measured one from the Crystallography Open Database", "slab": {"atoms": 90, "thickness_A": 23.2, "surface_cell": {"a": 7.62, "b": 12.66, "gamma": 90.0}}}, "values": {"surface_energy_J_per_m2": 0.18, "ionisation_energy_eV": 6.13, "electron_affinity_eV": 4.89, "ionisation_energy_hse06_eV": 6.48, "electron_affinity_hse06_eV": 4.48, "gap_at_face_eV": 1.25, "tensile_surface_stress_averaged_over_directions_N_per_m": 0.2, "outer_atoms_move_out_from_slab_middle_A": {"Se": 0.02}}, "ground_state": {"method": "r²SCAN+rVV10", "program": "dft", "energy_above_hull_meV_per_atom": 5, "magnetic_order": "none"}, "run_times": {"this_property": ["The learned potential PET-OMat, first guess at the structure, which DFT may not use (30 atoms): 19 s on 4 vCPUs (Intel Xeon).", "The learned potential PET-OMat, screening and relaxations of candidate slabs, 4 runs: from 2.3 min (at most 128 atoms, 1 face) to 7.5 min (at most 200 atoms, 1 face) on 16 vCPUs (Intel Xeon), summing to 20 min.", "r²SCAN+rVV10 relaxation in a fixed cell, 6 runs (cell with vacuum): from 29 s (60 atoms, 4 k-points, 6 steps) to 1.9 min (90 atoms, 6 k-points, 6 steps) on 16 vCPUs, summing to 6.2 min.", "r²SCAN+rVV10 single point, 12 runs: from 10 s (60 atoms, 2 k-points, cell with vacuum) to 55 s (90 atoms, 6 k-points, cell with vacuum) on 16 vCPUs, summing to 5.1 min.", "r²SCAN+rVV10 single point with band energies, 5 runs: from 13 s (30 atoms, 24 k-points, bands at 1 k-point) to 1.9 min (90 atoms, 6 k-points, bands at 14 k-points, cell with vacuum) on 16 vCPUs, summing to 5.5 min.", "HSE06 single point with band energies (30 atoms, 12 k-points, bands at 2 k-points): 28 s on 32 vCPUs (AMD EPYC).", "HSE06 single point, 3 runs (60 atoms, 2 k-points, cell with vacuum): 59 to 69 s each on 16 vCPUs (AMD EPYC), summing to 3.3 min.", "Together these used 11 vCPU-hours.", "These runs were for 3 cuts of its faces together."]}}